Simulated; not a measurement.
{"formula": "MnGa2Se4", "space_group": "I-4", "property": "band gap", "method": {"name": "HSE06, without phonons or spin–orbit coupling", "program": "dft", "known_error": "In our tests on eight chalcogenides of divalent manganese, HSE06 missed the measured gap by 0.3 eV on average, and was about 1 eV too narrow in the one oxide."}, "notes": ["Whether the gap is direct is judged in the zone of the magnetic cell, which is twice as large as the crystal's primitive cell and folds its bands.", "Excitations within a partly filled d shell can absorb light far below this gap.", "The remaining notes are on the crystal's structure and ground state.", "r²SCAN can choose the wrong magnetic order, or give one to a crystal that really has none."], "values": {"band_gap_eV": 2.69, "gap_type": "direct", "least_direct_gap_eV": 2.69}, "measured": ["The measured optical gap is 2.5 eV, at 298 K, from a Tauc plot of absorption, on a single crystal, taken here to be of the form with space group I-4 (Millán and Morón, Journal of Applied Physics, 2001).", "A measured optical gap includes the effect of vibrations, which usually narrow it, by as much as 1 eV in the widest gaps. The exciton's binding lowers it too, and only some calculations include that. It can lie above a calculated one where the gap is indirect or forbidden, or where it is read from a Tauc plot, which depends on the kind of transition that is assumed.", "Measured: band gap 2.67 eV (defective chalcopyrite, single crystal, 0 K, temperature-dependent optical absorption)."], "structure": {"cell": {"a": 5.701, "c": 10.848}, "sites": [["Mn", "2a", 0, 0, 0], ["Ga", "2b", 0, 0, 0.5], ["Ga", "2c", 0, 0.5, 0.25], ["Se", "8g", 0.2346, 0.2466, 0.6335]], "relaxed_in": "r²SCAN", "starting_structure": "a measured one from the Crystallography Open Database"}, "ground_state": {"method": "r²SCAN", "program": "dft", "energy_above_hull_meV_per_atom": 0, "band_gap_eV": 2.06, "magnetic_order": "antiferromagnetic"}, "run_times": {"this_property": ["HSE06 single point with band energies (14 atoms, 24 k-points, bands at 6 k-points, spin-polarised): 5.2 min on 16 vCPUs (AMD EPYC)."]}}